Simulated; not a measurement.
{"formula": "HfCrFeAl", "space_group": "F-43m", "property": "Bader charges", "method": {"name": "r²SCAN, with Bader's analysis of the density", "program": "our DFT code", "known_error": "In our tests on over 100 crystals, our DFT code's and VASP's mean charges of an element differed by 0.01 e in the median, and by about 0.3 e at most, in perchlorates, where our DFT code's match a calculation with all the electrons."}, "notes": ["A Bader charge is not an oxidation state: in a salt it's usually smaller, and in an alloy it also counts how the atoms share the space.", "Our own script averages the atoms' charges, and gives any maximum of the density on a bond between two like atoms of a non-metal or metalloid to those atoms.", "The values leave out spin–orbit coupling.", "The remaining notes are on the crystal's structure and ground state.", "r²SCAN puts the magnetic metals Cr, Fe and Co too low in energy beside many of their compounds, so one that has been made can seem unstable, most of all where that element is among its competing phases.", "In an intermetallic compound, boride, carbide or silicide of a transition metal, the gap in r²SCAN can be too wide as well as too narrow.", "r²SCAN can choose the wrong magnetic order, or give one to a crystal that really has none."], "values": {"mean_charges_e": {"Hf": 1.14, "Cr": -0.38, "Fe": -1.42, "Al": 0.66}, "mean_basin_volumes_Å3": {"Hf": 14.1, "Cr": 15.4, "Fe": 17.9, "Al": 11.4}}, "structure": {"cell": {"a": 6.174}, "sites": [["Hf", "4a", 0, 0, 0], ["Cr", "4c", 0.25, 0.25, 0.25], ["Fe", "4d", 0.75, 0.75, 0.75], ["Al", "4b", 0.5, 0.5, 0.5]], "relaxed_in": "r²SCAN", "starting_structure": "a calculated one from the Open Quantum Materials Database"}, "ground_state": {"method": "r²SCAN", "program": "our DFT code", "energy_above_hull_meV_per_atom": 84, "magnetic_order": "ferrimagnetic"}, "run_times": {"this_property": ["Our DFT code, r²SCAN single point with Bader charges (4 atoms, 9×9×9 k-mesh, spin-polarised): 32 s on 4 vCPUs (Intel Xeon)."]}}